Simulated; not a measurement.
{"formula": "Cu4Au5Ge", "space_group": "P4/mmm", "property": "orbital make-up of the electronic states", "method": {"name": "r²SCAN, with Löwdin's projections of the states", "program": "our DFT code", "known_error": "In our tests on 61 crystals, our DFT code and VASP agreed within 0.05 eV on a centre and 1 point on a share nine times in ten, but another choice of orbitals often changes a share by 10 to 60% of itself, and typically moves a centre by 0.1 eV, or by 0.3 for an early metal's d and 0.7 for a metal's p."}, "notes": ["Our DFT code projects the states on free atoms' orbitals, made orthogonal by Löwdin's method, and our own script averages over energy, so counts and shares are approximate.", "A shell's centre is the mean energy of the middle 80% of its filled states, over all its element's atoms, and its marks are the means around their 10% and 90% points. Its count includes its share of the bonds, so a formally empty shell has one too.", "Energies are from the Fermi level, and states are counted down to −12 eV, or −17 for Ge 4s and Ge 4p. A shell may have gaps between its marks, so its centre is a mean and needn't be a level. Weight in a distant band can pull a mark far out, and the centre too.", "Densities of states are of both spins, and are converged to about 5%, except beside narrow peaks and in dips. Those at the Fermi level are averaged over about 0.1 eV, so beside a steep edge they take in its tail.", "These states are calculated without spin–orbit coupling, which would split Au 5d."], "caution": "Some of these results are doubtful; see the notes after them.", "structure": {"cell": {"a": 2.904, "c": 18.119}, "sites": [["Cu", "2g", 0, 0, 0.0951], ["Cu", "2g", 0, 0, 0.2851], ["Au", "1c", 0.5, 0.5, 0], ["Au", "2h", 0.5, 0.5, 0.1901], ["Au", "2h", 0.5, 0.5, 0.3805], ["Ge", "1b", 0, 0, 0.5]], "relaxed_in": "r²SCAN", "starting_structure": "a calculated one from the Alexandria database"}, "values": {"filled_shells": {"Cu 3d": {"electrons_per_atom": 9.8, "centre_eV": -2.51, "lower_mark_eV": -4.6, "upper_mark_eV": -1.7}, "Au 5d": {"electrons_per_atom": 9.7, "centre_eV": -4.77, "lower_mark_eV": -6.4, "upper_mark_eV": -2.4}, "Ge 4s": {"electrons_per_atom": 1.8, "centre_eV": -7.69, "lower_mark_eV": -11.4, "upper_mark_eV": -1.6}, "Ge 4p": {"electrons_per_atom": 2.6, "centre_eV": -4.05, "lower_mark_eV": -8.8, "upper_mark_eV": -0.7}}, "states_at_the_fermi_level_per_eV_per_atom": 0.29, "mean_states_per_eV_per_atom_in_ranges_from_the_fermi_level": {"−1.5 to 0 eV": 0.35, "−0.3 to 0 eV": 0.3, "0 to 0.3 eV": 0.28, "0 to 1.5 eV": 0.27}, "shares_at_the_fermi_level_percent": {"Au 5d": 15, "Cu 3d": 14, "Ge 4p": 14, "Ge 4s": 2, "the rest": 54}, "states_at_the_fermi_level_per_eV_per_atom_of_its_element": {"Cu 3d": 0.11, "Au 5d": 0.09, "Ge 4s": 0.072, "Ge 4p": 0.42}}, "ground_state": {"method": "r²SCAN", "program": "our DFT code", "energy_above_hull_meV_per_atom": 63, "magnetic_order": "none"}, "notes_on_the_results": {"notes": ["Within 1.5 eV of the Fermi level the density of states, per eV and atom and averaged over about 0.1 eV, is highest (0.71) at the lower end of that range. Within 1.5 eV of the Fermi level it is lowest (0.26) at +0.60 eV.", "The rest of the states lies in shells that aren't named, such as most elements' outer s, or in no orbital, as between the atoms. At the Fermi level it is so large that the named shells are a poor description. Most metals' empty p shells aren't projected on, so their neighbours' counts and shares take in part of that weight."]}, "run_times": {"this_property": ["Our DFT code, r²SCAN single point with density of states (10 atoms, 432 k-points, 2,116-point k-mesh for the density of states): 27 s on 16 vCPUs (Intel Xeon)."]}}